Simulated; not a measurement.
{"material": "amorphous Al₆₁Ti₂₄Hf₁₅ oxide", "family": "amorphous high-κ oxides", "design": {"base": "Al", "second": "Ti", "second_percent": 24, "third": "Hf", "third_percent": 15, "fourth": null, "fourth_percent": 0, "nitrogen": 0}, "nominal_atomic_percent": {"Al": 22.63, "Hf": 5.57, "O": 62.89, "Ti": 8.91}, "method": "The learned potential PET-MAD-S 1.6 cooled 6 melts of about 99 atoms (starting temperature 3300 to 3700 K) at 72 to 82 K/ps, with its pressure corrected to DFT's, to 45% of their starting temperature, and then to 300 K in a few ps. r²SCAN+rVV10 then relaxed each glass's atoms and volume at 0 K. Springs kept the hot anions from pairing. So fast a quench leaves more disorder than a real glass has, and the composition may really crystallise or unmix. VASP then calculated the cells in r²SCAN+rVV10 at one k-point, without spin. A cell counts as relaxed if no force is over 0.15 eV/Å. A learned potential proposes how the ions follow a strain or a field, and directions in which it slides are pinned. That can leave one cell's modulus a fifth too high. The moduli are Voigt's averages, an upper bound. Neighbours are counted within 1.32 times the cation's usual distance to its three nearest anions, and their means are over the cations. The mean bond length averages each kind of bond's median. The formation energy is from the elements' crystals and molecules, whose runs had their own cutoff and k-meshes, with no correction. The electrons' responses are plain r²SCAN's. The spectrum is of independent electrons on a finer mesh, with the empty bands raised by HSE06's shift. Tauc's line is fitted where α is 30,000 to 200,000 per cm, and no gap is given where it ends well below the cells' lowest transitions. The index is at 633 nm, from ε∞ in a finite field, with that spectrum's dispersion.", "check_against_measurements": {"summary": "Against measurements on dense films and bulk glasses of oxides and oxynitrides, this method's mean error, and its root-mean-square error in a change, were: density 1% low and 5% (45 cases); Young's modulus 18% low and 21% (29 cases); index 1% high and 3% (34 cases); dielectric constant κ 3% low and 37% (76 cases); Tauc gap 13% low and 23% (31 cases, and 1 with no value). Over amorphous materials of all sorts, they were 1% high and 2% for 50 bond lengths, and 1% high and 13% for 53 coordination numbers. No formation energy or thermal conductivity was compared.", "properties": {"density": {"bar": "met", "least_change_taken_as_resolved": "12%"}, "Young's modulus": {"bar": "missed, with an error in a change of 21% (23% among films), against a bar of 11% and 64% for predicting no change", "least_change_taken_as_resolved": "26%"}, "refractive index": {"bar": "missed, with an error in a change of 4.1% among films, against a bar of 3.5% and 19% for predicting no change", "least_change_taken_as_resolved": "7%"}, "dielectric constant κ": {"bar": "missed, with an error in a change of 37% (45% among films), against a bar of 15% and 90% for predicting no change", "least_change_taken_as_resolved": "57%"}, "Tauc gap": {"bar": "missed, with an error in a change of 23%, against a bar of 9% and 39% for predicting no change", "least_change_taken_as_resolved": "26%"}, "mean bond length": {"bar": "missed, with an error in a change of 2.7% among films, against a bar of 2% and 22% for predicting no change", "least_change_taken_as_resolved": "4%"}, "mean coordination number": {"bar": "missed, with an error in a change of 13% (15% among films), against a bar of 10% and 69% for predicting no change", "least_change_taken_as_resolved": "17%"}}}, "density_g_per_cm3": {"mean": 4.619, "standard_error": 0.07, "cells": 6}, "youngs_modulus_gpa": {"mean": 148.111, "standard_error": 8.109, "cells": 6}, "refractive_index": {"mean": 1.968, "standard_error": 0.012, "cells": 4}, "static_dielectric_constant": {"mean": 16.875, "standard_error": 0.721, "cells": 4}, "tauc_gap_ev": {"mean": 4.418, "standard_error": 0.088, "cells": 4}, "mean_coordination": {"mean": 5.205, "standard_error": 0.068, "cells": 6}, "mean_bond_length_angstrom": {"mean": 1.906, "standard_error": 0.005, "cells": 6}, "formation_energy_ev_per_atom": {"mean": -3.319, "standard_error": 0.006, "cells": 6}, "reuss_lower_bound_on_youngs_modulus_gpa": 118.559, "neighbours": {"Al": {"O": {"number": 4.746, "median_distance_angstrom": 1.824}}, "Hf": {"O": {"number": 6.667, "median_distance_angstrom": 2.114}}, "O": {"Al": {"number": 1.705, "median_distance_angstrom": 1.824}, "Hf": {"number": 0.59, "median_distance_angstrom": 2.114}, "Ti": {"number": 0.775, "median_distance_angstrom": 1.931}}, "Ti": {"O": {"number": 5.453, "median_distance_angstrom": 1.931}}}, "spectrum": {"note": "Near and below the gap it includes the defect states that so fast a quench leaves.", "photon_energy_ev": [3.4, 3.9, 4.4, 4.9, 5.4, 5.9, 6.4, 6.9, 7.4], "epsilon_2": [0.0, 0.0, 0.037, 0.404, 1.381, 2.281, 2.514, 2.585, 2.863]}, "notes_on_the_results": {"remarks": ["HSE06's highest filled and lowest empty levels at Γ, which may be a defect's, lie 4.27, 4.15, 4.18, 3.79 eV apart in the cells. It puts the six levels on each side of the gap 1.28 eV further apart, on average, than r²SCAN does.", "Tauc's line is fitted to the cells' mean r²SCAN spectrum of independent electrons, raised by that much, where α is 30,000 to 200,000 cm⁻¹. α first reaches 10,000 cm⁻¹ at 4.55 eV and 100,000 cm⁻¹ at 5.20 eV.", "The cells' own indices are 1.944, 2.001, 1.962, 1.963, and those cells' mean density is 4.662 g/cm³."]}, "run_times": ["melt and quench on the learned potential PET-MAD-S 1.6 (with VASP's single points, to correct its pressure), 6 runs (97 to 102 atoms): 4,084 to 8,357 s each on 4 vCPUs (AMD EPYC).", "r²SCAN+rVV10 relaxation in VASP, 6 runs (97 to 102 atoms): 232 to 506 s each on 16 vCPUs (AMD EPYC, Intel Xeon).", "r²SCAN response to a field in VASP, 4 runs (97 to 102 atoms): 499 to 1,028 s each on 16 vCPUs (AMD EPYC, Intel Xeon).", "r²SCAN+rVV10 force constants in VASP, 4 runs (97 to 102 atoms): 454 to 637 s each on 16 vCPUs (AMD EPYC, Intel Xeon).", "r²SCAN+rVV10 elastic constants in VASP, 6 runs (97 to 102 atoms): 626 to 4,300 s each on 16 vCPUs (AMD EPYC, Intel Xeon).", "HSE06 levels in VASP, 4 runs (97 to 102 atoms): 90 to 231 s each on 16 vCPUs (AMD EPYC, Intel Xeon).", "r²SCAN optical spectrum in VASP, 4 runs (97 to 102 atoms): 289 to 439 s each on 16 vCPUs (AMD EPYC, Intel Xeon)."]}